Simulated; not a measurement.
{"formula": "Zr2FeIr2CuAl2", "space_group": "P-4m2", "property": "Mössbauer parameters", "of": {"nucleus": "193Ir"}, "method": {"name": "r²SCAN", "program": "dft", "known_error": "These runs use the DFT code's usual PAW data, as the ground state did."}, "notes": ["The hyperfine field rests on the calculated magnetic order, leaves out its orbital and dipolar parts, which can be as large, and isn't given as a value. It has hardly been tested at this nucleus, and may be several times off.", "Spin–orbit coupling is left out, which can move the gradients at and beside Ir. In our tests it moved some heavy elements' by next to nothing, and Bi's in Bi₂Se₃ by over half.", "The gradients are those of the magnetic state, whose order, uneven filling of the orbitals or slight distortion can give a site a gradient or an asymmetry that the structure's symmetry forbids.", "The remaining notes are on the crystal's structure and ground state.", "r²SCAN puts the magnetic metals Cr, Fe and Co too low in energy beside many of their compounds, so one that has been made can seem unstable, most of all where that element is among its competing phases.", "r²SCAN can give a metal moments that are too large, or that the real one lacks, and can choose the wrong order."], "values": {"sites": {"Ir1": {"isomer_shift_mm_per_s": 1.26, "quadrupole_splitting_mm_per_s": 0.94, "Vzz_1e21_V_per_m2": 6.09, "asymmetry": 0, "Vzz_axis": "along c", "contact_hyperfine_field_T": null}, "Ir2": {"isomer_shift_mm_per_s": 1.13, "quadrupole_splitting_mm_per_s": -1.15, "Vzz_1e21_V_per_m2": -7.44, "asymmetry": 0, "Vzz_axis": "along c", "contact_hyperfine_field_T": null}}, "mean_isomer_shift_mm_per_s": 1.2}, "structure": {"cell": {"a": 4.429, "c": 6.278}, "sites": [["Zr", "2g", 0, 0.5, 0.2483], ["Fe", "1a", 0, 0, 0], ["Ir", "1b", 0.5, 0.5, 0], ["Ir", "1d", 0, 0, 0.5], ["Cu", "1c", 0.5, 0.5, 0.5], ["Al", "2g", 0, 0.5, 0.7537]], "relaxed_in": "r²SCAN", "starting_structure": "a calculated one from the Open Quantum Materials Database"}, "ground_state": {"method": "r²SCAN", "program": "dft", "energy_above_hull_meV_per_atom": 77, "magnetic_order": "antiferromagnetic"}, "notes_on_the_results": {"notes": ["The parameters are for atoms at rest. Velocities are for the γ ray of 73 keV. The splitting has the sign of eQVzz, for the ground level's tabulated quadrupole moment Q of +751 mb (Stone, IAEA, INDC(NDS)-0833, 2021). A site's number counts its element's sites in the structure's order.", "At Ir1 the calculation gives a contact hyperfine field of zero.", "At Ir2 the calculation gives a contact hyperfine field of size 8.6 T.", "By Löwdin's projections in the DFT code, Ir1's d orbitals hold 8.05 electrons, and dxy + dx²−y² − (dxz + dyz)/2 − dz² is −0.04, with z along the axis of Vzz; Ir2's d orbitals hold 8.09 electrons, and dxy + dx²−y² − (dxz + dyz)/2 − dz² is +0.04, with z along the axis of Vzz. These counts move charge from anions to cations, so they compare only between sites with like neighbours, and to about 0.03 electron. A positive imbalance makes Vzz more positive, but uneven p orbitals, which aren't counted, often outweigh it.", "The isomer shift is against Ir metal, from the density at the nucleus by a straight line that is fitted to the measured shifts of 7 sites. So few sites make the known error itself unsure, and five of them are complex ions, which we calculated in salts of our own choice."]}, "run_times": {"this_property": ["r²SCAN single point with electric field gradients (16 atoms, 686 k-points, spin-polarised): 11 min on 4 vCPUs (Intel Xeon).", "r²SCAN single point with electric field gradients on a coarser k-mesh as a check (16 atoms, 360 k-points, spin-polarised): 3.8 min on 4 vCPUs (Intel Xeon).", "r²SCAN single point (16 atoms, 400 k-points, spin-polarised): 61 s on 16 vCPUs (AMD EPYC).", "Together these used 76 vCPU-minutes."]}}